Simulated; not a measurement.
{"formula": "Fe5Ni", "space_group": "P4/mmm", "property": "electric field gradients and quadrupole couplings", "method": {"name": "r²SCAN", "program": "our DFT code", "known_error": "In our tests on 74 crystals, none a known magnet or with a U, 83 quadrupole couplings lay typically 10% from the measured ones, but small ones can be far off, and in four salts with nearly degenerate d orbitals Fe's Mössbauer splittings were mostly 1.6 to 3 times too large."}, "notes": ["The gradients are for atoms at rest. Vzz is the tensor's principal value of largest size. A coupling is the size of eQVzz/h, for the isotope's tabulated quadrupole moment Q (Stone, IAEA, INDC(NDS)-0833, 2021). A site's number counts its element's sites in the structure's order.", "The gradient at Ni is less sure than the known error says. In our repeats of gradients over 0.3 × 10²¹ V/m² that passed our other checks, our DFT code's and VASP's sizes differed by over a quarter at 17 of 48 sites of Ni and 12 of 44 of Ir, against 4% of all others.", "The gradients are those of the magnetic state, whose order, uneven filling of the orbitals or slight distortion can give a site a gradient or an asymmetry that the structure's symmetry forbids. Where it makes a site's atoms differ, the largest is given. An NQR line leaves out the hyperfine field of that order, which would split it.", "The remaining notes are on the crystal's structure and ground state.", "r²SCAN puts the magnetic metals Cr, Fe and Co too low in energy beside many of their compounds, so one that has been made can seem unstable, most of all where that element is among its competing phases.", "r²SCAN can give a metal moments that are too large, or that the real one lacks, and can choose the wrong order."], "caution": "Some of these results are doubtful; see the notes after them.", "values": {"sites": {"Fe1": {"Vzz_1e21_V_per_m2": -0.07, "asymmetry": 0.0}, "Fe2": {"Vzz_1e21_V_per_m2": 1.41, "asymmetry": 0.0}, "Fe3": {"Vzz_1e21_V_per_m2": 0.22, "asymmetry": 0.0}, "Ni": {"Vzz_1e21_V_per_m2": 0.93, "asymmetry": 0.0, "Vzz_axis": "along c", "isotope": "61Ni", "quadrupole_coupling_size_MHz": 3.64, "highest_NQR_line_MHz": 1.82}}}, "structure": {"cell": {"a": 2.475, "c": 11.51}, "sites": [["Fe", "1a", 0, 0, 0], ["Fe", "2g", 0, 0, 0.345], ["Fe", "2h", 0.5, 0.5, 0.1733], ["Ni", "1d", 0.5, 0.5, 0.5]], "relaxed_in": "r²SCAN", "starting_structure": "a calculated one from the Alexandria database"}, "ground_state": {"method": "r²SCAN", "program": "our DFT code", "energy_above_hull_meV_per_atom": 63, "magnetic_order": "ferromagnetic"}, "notes_on_the_results": {"notes": ["By Löwdin's projections, Ni's d orbitals hold 8.81 electrons, and dxy + dx²−y² − (dxz + dyz)/2 − dz² is +0.04, with z along the axis of Vzz. These counts move charge from anions to cations, so they compare only between sites with like neighbours, and to about 0.03 electron. A positive imbalance makes Vzz more positive, but uneven p orbitals, which aren't counted, often outweigh it.", "At Fe1, Fe2 and Fe3, a coarser mesh of k-points may change the gradient by up to a quarter, or by 0.04 × 10²¹ V/m² where it is small.", "The remaining notes are on the crystal's structure and ground state.", "Another structure of this formula, one from Alexandria in space group Cmmm, lies 55 meV per atom below the crystal."]}, "run_times": {"this_property": ["Our DFT code, r²SCAN single point with electric field gradients, 2 runs (6 atoms, spin-polarised): 30 s (2,592 k-points) and 49 s (5,290 k-points) on 16 vCPUs (AMD EPYC).", "Our DFT code, r²SCAN single point (6 atoms, 1,176 k-points, spin-polarised): 65 s on 4 vCPUs (AMD EPYC).", "Together these used 25 vCPU-minutes."]}}